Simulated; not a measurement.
{"step": "TaI2* → TaI* + I*", "face": "Al₃Ta(110)", "about": "Part of a network of reactions for the thermal atomic layer deposition of Al3Ta on itself. The slab was cut from the crystal at rev-vdW-DF2's lattice (a = 3.846, c = 8.550 Å), and is 8.1 Å thick, with its lowest 57% of atoms held and Al outermost. In rev-vdW-DF2 it had the lowest surface energy of 23 endings of 9 low-index faces that aren't polar, each in its smallest cell, at chemical potentials midway between those of the film's equilibria with its two neighbouring solids. In rev-vdW-DF2's tests of this slab with Cl, CO and an adatom, a finer k-mesh than the energies' moved an energy of adsorption by up to 0.01 eV (0.7%), a wider cell (where the site was the same) by 0.01 eV (0.6%), and more held layers by 0.04 eV (2.3%), where the percentages are of those energies' mean size.", "method": "Plane-wave PAW DFT in our DFT code. rev-vdW-DF2 made the structures and vibrations, from starts that learned potentials proposed, and r²SCAN+rVV10, optB88-vdW and RPBE are single points on those structures. optB88-vdW is close kin to rev-vdW-DF2, so their agreement shows little, and RPBE has no dispersion, so it binds large fragments too weakly. A star marks what is adsorbed. Each fragment is alone in its cell on a clean face, where a film that grows is crowded and rough. Energies are electronic, with no zero-point energy unless they say so. The slab is Al66Ta18, with its lowest 48 atoms held, in a cell of 1.40 nm² by 25 Å, with a dipole correction. Its k-mesh is 2×2 shifted for structures and 3×3 for energies, which are extrapolated from a Gaussian smearing of 0.2 eV. Each energy had a search for lower electronic states. rev-vdW-DF2's also tested for a magnet, and the other methods have spin only where it found one. Wavenumbers are with the slab held still, so by the reduced mass the stretch of a bond to one of its atoms is too low, by up to about half where that atom is much the lighter. Reactants and products are each at their lowest found, and apart, from runs that aren't among those timed here. Atoms count as bonded within 1.22 times the sum of their covalent radii plus 0.1 Å, and hollows of different stacking aren't told apart.", "search": "The learned potential PET-MAD began 18 scans and 40 guesses with the bonds half made, and refined the lowest, which it also tried at 24 other places. Another learned potential climbed from 32 copies of the lowest tops. DFT tried 4 of the lowest paths, and a lower one may exist. Moves between sites and conformers are taken to be faster than the step. One calculator jumped between all these structures, which is the likely cause of any warning on its trajectory's energy.", "known_errors": ["Against 15 barriers of small molecules on Ru, Rh, Ir and NiAl, derived from measurements (three are those of functionals that match molecular beams, one of them RPBE), the mean absolute error was 0.41 eV (46% of the mean size) in rev-vdW-DF2, 0.50 (55%) in r²SCAN+rVV10, 0.35 (39%) in optB88-vdW and 0.16 (18%) in RPBE. On average rev-vdW-DF2 put the 7 from the gas 0.56 eV (77%) too low, the 5 splittings on the surface 0.29 eV (31%) too low and the 3 recombinations 0.28 eV (22%) too high. In rev-vdW-DF2, 29 differences between them of over 0.2 eV (0.87 on average) were 58% off, and 86% had the right sign. So rev-vdW-DF2 missed our pass mark (0.2 eV and 25%, with differences under 50% off and 85% right in sign). RPBE met it. Trends between faces are barely tested. No measured case had a halogen, a precursor or a large ligand, or was on Mo or a silicide.", "In all 26 whole reactions that were checked against tabulated enthalpies (of metal halides, carbonyls and RuO₄), all four methods put the way from the gaseous precursor to the film too far uphill, by a mean 1.6 to 1.9 eV a molecule (47% to 57% of the mean size). Their spread doesn't show this error, and how it's shared among the steps is unknown.", "A random 162 steps were searched again on PET-MAD alone, about three times as hard and from another seed. In rev-vdW-DF2 its top was over 0.1 eV lower (about 14% of a typical barrier) in 24, and that much higher in 11. Only 10 of the lower ones were converged saddles that lead to the products, and those were at most 0.5 eV lower.", "As a test of the program alone, VASP made r²SCAN+rVV10 single points on the same structures for 1099 steps of smaller fragments without spin. Its barriers differed from our DFT code's by a mean 0.004 eV (0.6% of their mean size), and by at most 0.03."], "outcome": "The top is a saddle that was converged on DFT's forces, with a negative curvature along its mode. DFT relaxations from its two sides gave the structures before and after it. Those could stop at 0.05 eV/Å, so either may be a shelf and no true minimum.", "top_above_the_reactants_eV": {"rev-vdW-DF2": 0.68, "r²SCAN+rVV10": 0.74, "optB88-vdW": 0.65, "RPBE": 0.61, "range": "0.13 eV, 19% of their mean size (0.09 eV without RPBE)"}, "reaction_energy_eV": {"rev-vdW-DF2": 0.52, "r²SCAN+rVV10": 0.57, "optB88-vdW": 0.5, "RPBE": 0.42, "range": "0.15 eV, 30% of their mean size (0.07 eV without RPBE)", "signs": "agree"}, "rates": {"about": "By transition-state theory, at kT/h over the highest in free energy of the top and the two sides, with no tunnelling, diffusion or count of equivalent paths. Where two fragments meet, a constant is per site, and is to be multiplied by both coverages. The adsorbate's atoms vibrate harmonically on a rigid slab, with imaginary modes and those under 50 cm⁻¹ raised to that, which understates the entropy of what is loosely bound.", "°C": [200, 300, 400], "forward": {"rev-vdW-DF2_zero_point_change_to_the_top_eV": 0.0, "rev-vdW-DF2_prefactor_over_the_top_at_300_°C_per_s": "1.3e+12", "log10_rate_constant_per_s": {"rev-vdW-DF2": [4.9, 6.2, 7.1], "r²SCAN+rVV10": [4.3, 5.6, 6.6], "optB88-vdW": [5.3, 6.5, 7.3], "RPBE": [5.7, 6.8, 7.6], "range": [1.4, 1.2, 1.0], "range_without_RPBE": [1.0, 0.9, 0.7]}}, "backward": {"rev-vdW-DF2_zero_point_change_to_the_top_eV": 0.0, "rev-vdW-DF2_prefactor_over_the_top_at_300_°C_per_s": "1.4e+12", "log10_rate_constant_per_s": {"rev-vdW-DF2": [10.4, 10.7, 10.9], "r²SCAN+rVV10": [10.4, 10.7, 10.9], "optB88-vdW": [10.6, 10.9, 11.1], "RPBE": [10.1, 10.5, 10.7], "range": [0.5, 0.4, 0.4], "range_without_RPBE": [0.2, 0.2, 0.2]}}}, "in_rev-vdW-DF2": {"apart": {"TaI2*": "Ta to 4 Al and 1 Ta", "TaI*": "Ta to 5 Al and 1 Ta", "I*": "I to 2 Al"}, "along_the_path": {"before": {"eV_against_the_top_on_the_structures_mesh": -0.69, "parting_Ta1–I3_Å": 2.74, "bonded": "Ta to 4 Al and 1 Ta"}, "top": {"eV_against_the_top_on_the_structures_mesh": 0.0, "parting_Ta1–I3_Å": 4.68, "bonded": "Ta to 5 Al and 1 Ta; I to 1 Al"}, "after": {"eV_against_the_top_on_the_structures_mesh": -0.14, "parting_Ta1–I3_Å": 5.78, "bonded": "Ta to 5 Al and 1 Ta; I to 2 Al"}}, "at_the_top": {"bonds_to_the_slab_Å": {"Ta1–Ta(s)": [2.59], "Ta1–Al(s)": [2.7, 2.7, 2.92, 2.92, 3.17], "I3–Al(s)": [2.62]}, "own_bonds_Å": {"Ta1–I2": 2.71}, "bader_charge_e": -1.23, "bader_charges_e": {"Ta1": -0.05, "I2": -0.48, "I3": -0.71}, "work_function_eV": {"clean": 4.01, "with_it": 4.67}, "d_band_centre_of_the_bonded_atoms_when_clean_eV": 0.47, "largest_move_of_a_slab_atom_Å": 0.27, "wavenumbers_cm-1": "19i 10 25 30 55 107 116 132 180", "structure_Å": "Ta1 0.00 0.00 1.19; I2 2.04 -0.19 2.96; I3 -3.85 -2.08 2.83; Ta(s) 0.42 0.01 -1.37; Al(s) -2.32 -0.02 -0.98; Al(s) -1.07 2.28 0.22; Al(s) 1.69 -2.10 0.06; Al(s) 1.67 2.12 0.07; Al(s) -1.04 -2.28 0.17; Al(s) -3.75 -2.14 0.21"}}, "run_times": ["a search for a fragment's poses with the learned potential PET-MAD (87 atoms): 334 s on 16 vCPUs (AMD EPYC).", "a search for a step's saddles with the learned potential PET-MAD (87 atoms): 853 s on 16 vCPUs (AMD EPYC).", "rev-vdW-DF2 search for a saddle and its ends in our DFT code, with the learned potential PET-MAD choosing the steps, 2 runs (87 atoms): 419 to 622 s each on 16 vCPUs (AMD EPYC).", "rev-vdW-DF2 relaxation of a slab in our DFT code (84 atoms): 35 s on 16 vCPUs (AMD EPYC).", "rev-vdW-DF2 single point on a slab in our DFT code, with a search for lower electronic states, 3 runs (84 to 87 atoms): 18 to 240 s each on 16 vCPUs (AMD EPYC).", "r²SCAN+rVV10 single point on a slab in our DFT code, with a search for lower electronic states, 2 runs (84 to 87 atoms): 126 to 529 s each on 16 vCPUs (AMD EPYC, Intel Xeon).", "optB88-vdW single point on a slab in our DFT code, with a search for lower electronic states, 2 runs (84 to 87 atoms): 29 to 46 s each on 16 vCPUs (AMD EPYC).", "RPBE single point on a slab in our DFT code, with a search for lower electronic states, 2 runs (84 to 87 atoms): 28 to 70 s each on 16 vCPUs (AMD EPYC, Intel Xeon).", "searches for saddles and their ends with a learned potential, and not DFT (87 atoms): 7 s on one shared H100.", "rev-vdW-DF2 force constants of an adsorbate by finite differences in our DFT code (87 atoms): 373 s on 16 vCPUs (AMD EPYC)."]}